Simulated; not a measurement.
{"formula": "CsTi3O(PO4)(P2O7)2", "space_group": "Cm", "property": "electric field gradients and quadrupole couplings", "method": {"name": "r²SCAN", "program": "dft", "known_error": "In our tests on 74 crystals, 83 quadrupole couplings of various elements lay typically 10% from the measured ones, and within 25% four times in five, though small ones can be far off."}, "notes": ["The gradients are for atoms at rest. Vzz is the tensor's principal value of largest size. A coupling is the size of eQVzz/h, for the isotope's tabulated quadrupole moment Q (Stone, IAEA, INDC(NDS)-0833, 2021). A site's number counts its element's sites in the structure's order.", "The remaining notes are on the crystal's structure and ground state.", "In a wide-gap oxide of Ti, V, Nb, Ta, Mo or W, the gap in r²SCAN is typically 0 to 15% below the measured edge of absorption, by our tests."], "caution": "Some of these results are doubtful; see the notes after them.", "values": {"sites": {"Cs": {"Vzz_1e21_V_per_m2": -7.09, "asymmetry": 0.53, "isotope": "133Cs", "quadrupole_coupling_size_MHz": 0.588, "highest_NQR_line_MHz": 0.122}, "Ti1": {"Vzz_1e21_V_per_m2": -1.4, "asymmetry": 0.0, "Vzz_axis": "towards a neighbouring O", "isotope": "49Ti", "quadrupole_coupling_size_MHz": 8.34, "highest_NQR_line_MHz": 1.79}, "Ti2": {"Vzz_1e21_V_per_m2": -2.65, "asymmetry": 0.94, "Vzz_axis": "at 13° to its shortest bond (to O)", "isotope": "49Ti", "quadrupole_coupling_size_MHz": 15.8, "highest_NQR_line_MHz": 3.07}, "P1": {"Vzz_1e21_V_per_m2": 0.21, "asymmetry": 0.49}, "P2": {"Vzz_1e21_V_per_m2": 5.07, "asymmetry": 0.42}, "P3": {"Vzz_1e21_V_per_m2": 4.34, "asymmetry": 0.21}, "O1": {"Vzz_1e21_V_per_m2": 9.06, "asymmetry": 0.22, "isotope": "17O", "quadrupole_coupling_size_MHz": 5.61, "highest_NQR_line_MHz": 1.67}, "O2": {"Vzz_1e21_V_per_m2": 9.25, "asymmetry": 0.2, "isotope": "17O", "quadrupole_coupling_size_MHz": 5.72, "highest_NQR_line_MHz": 1.7}, "O3": {"Vzz_1e21_V_per_m2": 1.14, "asymmetry": 0.73, "isotope": "17O", "quadrupole_coupling_size_MHz": 0.709, "highest_NQR_line_MHz": 0.196}, "O4": {"Vzz_1e21_V_per_m2": 9.08, "asymmetry": 0.08, "isotope": "17O", "quadrupole_coupling_size_MHz": 5.62, "highest_NQR_line_MHz": 1.68}, "O5": {"Vzz_1e21_V_per_m2": 13.0, "asymmetry": 0.48, "isotope": "17O", "quadrupole_coupling_size_MHz": 8.08, "highest_NQR_line_MHz": 2.33}, "O6": {"Vzz_1e21_V_per_m2": 8.93, "asymmetry": 0.28, "isotope": "17O", "quadrupole_coupling_size_MHz": 5.53, "highest_NQR_line_MHz": 1.63}, "O7": {"Vzz_1e21_V_per_m2": 9.77, "asymmetry": 0.09, "isotope": "17O", "quadrupole_coupling_size_MHz": 6.05, "highest_NQR_line_MHz": 1.81}, "O8": {"Vzz_1e21_V_per_m2": 9.57, "asymmetry": 0.09, "isotope": "17O", "quadrupole_coupling_size_MHz": 5.93, "highest_NQR_line_MHz": 1.78}, "O9": {"Vzz_1e21_V_per_m2": 9.05, "asymmetry": 0.29, "isotope": "17O", "quadrupole_coupling_size_MHz": 5.6, "highest_NQR_line_MHz": 1.65}, "O10": {"Vzz_1e21_V_per_m2": 9.56, "asymmetry": 0.16, "isotope": "17O", "quadrupole_coupling_size_MHz": 5.92, "highest_NQR_line_MHz": 1.77}, "O11": {"Vzz_1e21_V_per_m2": 9.97, "asymmetry": 0.02, "isotope": "17O", "quadrupole_coupling_size_MHz": 6.17, "highest_NQR_line_MHz": 1.85}}}, "structure": {"cell": {"a": 9.378, "b": 14.194, "c": 6.338, "beta": 105.8}, "sites": [["Cs", "2a", -0.0006, 0, 0.002], ["Ti", "2a", 0.3319, 0, 0.6798], ["Ti", "4b", 0.2309, 0.3769, 0.3431], ["P", "2a", 0.4283, 0, 0.221], ["P", "4b", 0.0975, 0.185, 0.5246], ["P", "4b", 0.1338, 0.3537, 0.794], ["O", "2a", 0.3251, 0, 0.3718], ["O", "2a", 0.3287, 0, 0.9845], ["O", "2a", 0.7829, 0, 0.3394], ["O", "4b", 0.024, 0.4109, 0.2623], ["O", "4b", 0.0965, 0.2454, 0.7384], ["O", "4b", 0.1717, 0.2408, 0.3825], ["O", "4b", 0.1792, 0.0954, 0.6191], ["O", "4b", 0.2177, 0.3558, 0.0341], ["O", "4b", 0.2345, 0.3878, 0.6584], ["O", "4b", 0.4374, 0.3374, 0.4119], ["O", "4b", 0.4864, 0.0955, 0.7432]], "relaxed_in": "r²SCAN", "starting_structure": "a calculated one from the Materials Project"}, "ground_state": {"method": "r²SCAN", "program": "dft", "energy_above_hull_meV_per_atom": 0, "magnetic_order": "none"}, "notes_on_the_results": {"notes": ["Where the asymmetry is near 1, Vzz's sign and axis say little."]}, "run_times": {"this_property": ["r²SCAN single point with electric field gradients (28 atoms, 96 k-points): 21 s on 16 vCPUs (AMD EPYC)."]}}